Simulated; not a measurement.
{"formula": "CoRh6Pt2", "space_group": "C2/m", "property": "Bader charges", "method": {"name": "r²SCAN, with Bader's analysis of the density", "program": "our DFT code", "known_error": "In our tests on over 100 crystals, our DFT code's and VASP's mean charges of an element differed by 0.01 e in the median, and by about 0.3 e at most, in perchlorates, where our DFT code's match a calculation with all the electrons."}, "notes": ["A Bader charge is not an oxidation state: in a salt it's usually smaller, and in an alloy it also counts how the atoms share the space.", "Our own script averages the atoms' charges, and gives any maximum of the density on a bond between two like atoms of a non-metal or metalloid to those atoms.", "Electrons between the atoms, as in an electride, count as an atom's unless the density has a maximum there.", "The values leave out spin–orbit coupling.", "The remaining notes are on the crystal's structure and ground state.", "r²SCAN puts the magnetic metals Cr, Fe and Co too low in energy beside many of their compounds, so one that has been made can seem unstable, most of all where that element is among its competing phases.", "r²SCAN can give a metal moments that are too large, or that the real one lacks, and can choose the wrong order."], "caution": "The crystal's structure or ground state is in some doubt; see the notes after the results.", "values": {"mean_charges_e": {"Co": 0.61, "Rh": 0.03, "Pt": -0.38}, "mean_basin_volumes_Å3": {"Co": 9.9, "Rh": 13.8, "Pt": 16.1}}, "structure": {"cell": {"a": 11.401, "b": 3.827, "c": 6.034, "beta": 108.35}, "sites": [["Co", "2a", 0, 0, 0], ["Rh", "4i", 0.1137, 0, 0.6765], ["Rh", "4i", 0.2216, 0, 0.3277], ["Rh", "4i", 0.336, 0, 0.0019], ["Pt", "4i", 0.4442, 0, 0.6701]], "relaxed_in": "r²SCAN", "starting_structure": "a calculated one from the Alexandria database"}, "ground_state": {"method": "r²SCAN", "program": "our DFT code", "energy_above_hull_meV_per_atom": 28, "magnetic_order": "ferromagnetic", "kind_of_order_is_decided_in_this_method": false}, "notes_on_the_results": {"notes": ["The remaining notes are on the crystal's structure and ground state.", "The magnetic order is undecided, since the lowest states are too close to rank with confidence."]}, "run_times": {"this_property": ["Our DFT code, r²SCAN single point with Bader charges (9 atoms, 864 k-points, spin-polarised): 2.1 min on 16 vCPUs (AMD EPYC)."]}}